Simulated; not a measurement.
{"formula": "Cd2ZnS3", "space_group": "Imm2", "property": "elastic stiffness", "method": {"name": "r²SCAN, from the stresses under strains of about 1% with the atoms relaxed, at 0 K", "program": "dft", "known_error": "In our tests of r²SCAN on semiconductors and insulators without moments, the bulk modulus was typically 6% from the measured one (167 crystals), and the shear modulus 4%, mostly too high (57)."}, "notes": ["The constants are the independent ones, in Voigt's notation, with x along a and y in the plane of a and b.", "The first three moduli are a polycrystal's, as Hill's means of Reuss's and Voigt's bounds, and they give the sound speeds and the Debye temperature. The hydrostatic bulk modulus is a single crystal's, in the limit of zero pressure. The minimum conductivity is Cahill's estimate of what vibrations alone would carry in the same solid fully disordered, at high temperature, and isn't the crystal's.", "An elastically stable crystal can still have unstable vibrations.", "The remaining notes are on the crystal's structure and ground state.", "The gap in r²SCAN is typically 20 to 30% too narrow, by our tests."], "values": {"bulk_modulus_GPa": 65.6, "shear_modulus_GPa": 21.7, "young_modulus_GPa": 58.6, "poisson_ratio": 0.35, "elastically_stable": true, "elastic_constants_GPa": {"C11": 98.2, "C12": 37.0, "C13": 56.2, "C22": 104, "C23": 58.9, "C33": 84.2, "C44": 31.8, "C55": 31.1, "C66": 11.9}, "density_g_per_cm3": 4.59, "hydrostatic_bulk_modulus_GPa": 65.5, "bulk_modulus_bounds_GPa": [65.5, 65.6], "shear_modulus_bounds_GPa": [19.4, 23.9], "universal_anisotropy_index": 1.2, "bulk_over_shear_modulus": 3.03, "young_moduli_along_x_y_z_GPa": [60.6, 62.9, 36.3], "linear_compressibilities_along_x_y_z_per_TPa": [5.67, 4.98, 4.61], "longitudinal_sound_speed_km_per_s": 4.54, "transverse_sound_speed_km_per_s": 2.17, "mean_sound_speed_km_per_s": 2.44, "debye_temperature_K": 255, "minimum_lattice_thermal_conductivity_W_per_m_K": 0.61}, "structure": {"cell": {"a": 4.013, "b": 12.119, "c": 5.743}, "sites": [["Cd", "4d", 0, 0.3368, 0], ["Zn", "2a", 0, 0, 0.0013], ["S", "2b", 0, 0.5, 0.7219], ["S", "4d", 0, 0.1578, 0.7689]], "relaxed_in": "r²SCAN", "starting_structure": "a calculated one from the Alexandria database"}, "ground_state": {"method": "r²SCAN", "program": "dft", "energy_above_hull_meV_per_atom": 12, "magnetic_order": "none"}, "run_times": {"this_property": ["r²SCAN relaxation in a fixed cell for the elastic constants, 7 runs (6 atoms, 128 k-points): from 10 s (2 steps) to 38 s (3 steps) on 4 vCPUs, summing to 2.5 min."]}}